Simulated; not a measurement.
{"formula": "LaB3O6", "space_group": "P2_1/c", "property": "effective masses", "method": {"name": "r²SCAN without spin–orbit coupling or phonons, as the bare bands' conductivity masses, averaged over each edge's carriers at 300 K", "program": "The DFT code and BoltzTraP2 26.3.1"}, "notes": ["A carrier's mass is the harmonic mean over directions.", "The distance to the next band is the least at one k-point, among the states within 0.1 eV of the edge.", "A density-of-states mass gives the effective density of states at 300 K, and can lie under the conductivity mass where a band isn't parabolic.", "Values are capped at 50 mₑ. A heavier mass is only rough, and the interpolation's noise can make it far too light.", "Coordinates of k are in the reciprocal axes of the conventional cell.", "The remaining notes are on the crystal's structure and ground state.", "The measured crystal that matches it was made under high pressure, and may be only metastable at normal pressure.", "The gap in r²SCAN is typically 20 to 30% too narrow, by our tests."], "caution": "Some of these results are doubtful; see the notes after them.", "structure": {"cell": {"a": 4.242, "b": 11.734, "c": 7.313, "beta": 91.14}, "sites": [["La", "4e", 0.2194, 0.1241, 0.3815], ["B", "4e", 0.1956, 0.0937, 0.874], ["B", "4e", 0.3112, 0.6218, 0.4274], ["B", "4e", 0.3233, 0.666, 0.7887], ["O", "4e", 0.153, 0.6275, 0.6104], ["O", "4e", 0.2066, 0.524, 0.3191], ["O", "4e", 0.2206, 0.7159, 0.3079], ["O", "4e", 0.2501, 0.5904, 0.9367], ["O", "4e", 0.3329, 0.1679, 0.7367], ["O", "4e", 0.3494, 0.1206, 0.0463]], "relaxed_in": "r²SCAN", "starting_structure": "a measured one from the Crystallography Open Database"}, "values": {"electron_mass_mₑ": "over 50", "electron_masses_by_direction_mₑ": {"at 13° from a": "over 50", "along b": "over 50", "at 13° from the normal to the ab plane": "over 50"}, "electron_density_of_states_mass_mₑ": 29, "effective_density_of_conduction_states_at_300_K_per_cm3": 3.9e+21, "conduction_bottom_at": "zone-boundary point k = (0.5, 0, 0)", "distance_to_the_next_conduction_band_eV": 0.0, "hole_mass_mₑ": 4.2, "hole_masses_by_direction_mₑ": {"along b": 3.3, "at 9° from the normal to the bc plane": 3.4, "at 9° from c": 8.4}, "hole_density_of_states_mass_mₑ": 4.9, "effective_density_of_valence_states_at_300_K_per_cm3": 2.7e+20, "valence_top_at": "zone-boundary point k = (0.5, 0, 0)", "distance_to_the_next_valence_band_eV": 0.0}, "ground_state": {"method": "r²SCAN", "program": "dft", "energy_above_hull_meV_per_atom": 2, "magnetic_order": "none"}, "notes_on_the_results": {"notes": ["Electrons, whose edge lies at the zone-boundary point k = (0.5, 0, 0): 76 mₑ at 13° from a, 110 along b and 220 at 13° from the normal to the ab plane, with a harmonic mean of 110. Their density-of-states mass, with all bands and valleys, is 28.9 mₑ. At the edge's own wavevector, the next band lies 0.05 eV higher. Among the states within 0.1 eV of the edge, that vertical distance falls to zero."], "on_the_method": {"known_error": "We have no test on bands as narrow as its electrons' and holes', whose masses depend strongly on the functional, and whose real carriers often hop as small polarons."}}, "run_times": {"this_property": ["r²SCAN single point with band energies, 6 runs (40 atoms, 24 k-points): from 13 s (bands at 100 k-points) to 50 s (bands at 320 k-points) on 16 vCPUs (AMD EPYC), summing to 3.6 min.", "r²SCAN single point with band energies (40 atoms, 24 k-points, bands at 2 k-points): 27 s on 4 vCPUs (Intel Xeon).", "BoltzTraP2, band interpolation and Boltzmann transport (40 atoms, 35 bands, 648 irreducible k-points): 50 s on 4 vCPUs (AMD EPYC).", "Together these used 63 vCPU-minutes."]}}